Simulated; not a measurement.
{"series": "H beside Mg on the Ga site of Al₀.₂₅Ga₀.₇₅N in a stack of Si₃N₄ on the polar faces of Al₀.₂₅Ga₀.₇₅N, by its depth at interface 1, the metal face, (0001), of Al₀.₂₅Ga₀.₇₅N under Si₃N₄", "what_changes": "its depth, and with it the local bonds and strain, which differ from site to site", "about": "These values are gathered from the members' own records, and the series may have further members that aren't given here. A pair of members is compared in the methods that have both. The methods disagree on it if two put it in opposite orders, each by more than any stated margin, and it's otherwise too close to tell if one is within that margin. Signs are counted likewise. A percentage is null where the mean size is within the margin. Agreement between methods doesn't show that they're right.", "quantities": [{"quantity": "the binding energy against the free atoms or radicals, in eV, with the Fermi level at mid-gap in Al₀.₂₅Ga₀.₇₅N", "methods_and_checks": ["Plane-wave PAW DFT, with waves that fade out about a cutoff of 510 eV and end at 561, the one k-point (¼, ¼, ¼) and 0.01 eV of Gaussian smearing. The meta-GGA r²SCAN and the screened hybrid HSE06 each relaxed all the atoms, at a fixed lattice. The learned potential PET-MAD proposed the forms. Each defect is in its lowest held charge, and a group such as OH is whole unless a note says otherwise. A layer's band edges are calculated apart, in the same functional on a k-mesh, and lined up by the potential at its inner atoms. They are the bulk material's, and lack a thin layer's confinement, though a monolayer's are those of the lone sheet. A crystal's have r²SCAN's shift from spin–orbit coupling, which nothing else has, and a glass's lie in the tails of its bands. Against 10 measured activation energies of H₂'s reaction with dangling bonds and of the H's loss, with zero-point terms, HSE06 was 0.35 eV off on average (16% of their size). That missed our marks, but beat predicting no change between like cases. The others' mean misses were: HISS 0.36 eV (17%), r²SCAN 0.39 eV (18%). At the Si and Ge of a channel, its barriers counted from H₂ in the gas were on average 0.33 eV too low (21%), and its energies to free an H atom 0.48 eV too high (18%). Some of the measured barriers count from H₂ dissolved in the oxide, which could move that first error by 0.1 eV (6%) either way. Those are all in Si, SiGe, SiC or SiO₂, and no other material's, passivant's or step's energy was checked. r²SCAN's anharmonic X–H stretches were on average 2.6% from 12 measured ones, some of them on free surfaces. That failed our check, as it did no better between like cases than predicting no change. Against 10 measured levels of dangling bonds at Si and SiC under SiO₂, HSE06 was 0.58 eV off on average (28% of the gap). That failed our check, as it did no better between like cases than predicting no change. On Si its +1/0 levels were on average 0.31 eV too low (28%), and its 0/−1 levels 0.13 eV too high (12%). On SiC those of a C adatom over a second-layer C, which may not be the measured centre, were 2.01 eV too high (62%). On the hollow site, which was tried afterwards, its +1/0 level was 0.43 eV too low (13%), and its 0/−1 level 0.92 eV too high (28%). Against 46 measured levels of main-group defects in bulk crystals, placed in the middle of such stacks' channels, HSE06 gave a value for 43, and was 0.13 eV off on average (7% of the gap). That missed our marks, but beat predicting no change between like cases. Against 24 measured levels of transition metals placed likewise, HSE06 was 0.18 eV off on average (13% of the gap). That passed our check. Against 9 measured levels in insulators, which are less surely assigned, HSE06 gave a value for 7, and was 0.54 eV off on average (8% of the insulator's calculated gap), mostly too low. That missed our marks, but beat predicting no change between like cases. Against 36 measured valence offsets at insulators, HSE06 was 0.73 eV off on average (36% of their size), mostly too low. That missed our marks, but beat predicting no change between like cases. HSE06's isotropic hyperfine couplings were a median of 22% from 9 measured ones. That missed our marks, but beat predicting no change between like cases. For Si₃N₄ on the polar faces of Al₀.₂₅Ga₀.₇₅N, the HSE06 barrier for holes from Al₀.₂₅Ga₀.₇₅N into amorphous Si₃N₄, at its (0001) face, is 0.83 eV (19% of the latter layer's calculated gap) under one laboratory's measurement. For Si₃N₄ on the polar faces of Al₀.₂₅Ga₀.₇₅N, the HSE06 barrier for electrons from Al₀.₂₅Ga₀.₇₅N into amorphous Si₃N₄, at its (0001) face, is 0.70 eV (94%) over one laboratory's measurement. At the nitride's K centre (a dangling bond on Si with three N behind it), HSE06 had the neutral's spin on that Si, as measured, at 6 of 6 sites, and the measured negative U at 2 of 6 sites (with no value at 1). The mean of its two levels was 1.22 eV too low (27% of the gap). This is no independent check. "], "members": [{"member": "at a depth of 0.9 Å (Ga149, which was bonded to four N)", "note": "At mid-gap HSE06 has the charge −1 when bare, and 0 with the passivant. Bare: In HSE06's charge +1 the stack's own anions have bonded to each other (N243–N253), which takes two holes. A level that makes such a bond may be the stack's own, and the search reaches it beside only some defects.", "HSE06": 4.06, "HISS": 4.15, "r²SCAN": 3.9}, {"member": "at a depth of 3.1 Å (Ga120, which was bonded to four N)", "note": "At mid-gap HSE06 has the charge −1 when bare, and 0 with the passivant.", "HSE06": 3.66, "HISS": 3.72, "r²SCAN": 3.51}, {"member": "at a depth of 5.8 Å (Ga89, which was bonded to four N)", "note": "At mid-gap HSE06 has the charge −1 when bare, and 0 with the passivant.", "HSE06": 2.33, "HISS": 2.35, "r²SCAN": 2.17}], "agreement": {"margin": 0.05, "all methods": {"on_each_member's_sign": {"agree": 3, "disagree": 0}, "on_each_pair's_order": {"agree": 3, "disagree": 0}}, "HISS against HSE06": {"on_each_member's_sign": {"agree": 3, "disagree": 0}, "on_each_pair's_order": {"agree": 3, "disagree": 0}, "mean_difference": 0.0567, "mean_absolute_difference_as_percent_of_the_mean_size": 1.7, "mean_absolute_difference_in_changes_between_members_as_percent_of_their_mean_size": 4.0}, "r²SCAN against HSE06": {"on_each_member's_sign": {"agree": 3, "disagree": 0}, "on_each_pair's_order": {"agree": 3, "disagree": 0}, "mean_difference": -0.157, "mean_absolute_difference_as_percent_of_the_mean_size": 4.7, "mean_absolute_difference_in_changes_between_members_as_percent_of_their_mean_size": 0.6}}}, {"quantity": "the energy that passivation takes up, in eV, with atoms exchanged with their elements and the Fermi level at mid-gap in Al₀.₂₅Ga₀.₇₅N", "methods_and_checks": ["Plane-wave PAW DFT, with waves that fade out about a cutoff of 510 eV and end at 561, the one k-point (¼, ¼, ¼) and 0.01 eV of Gaussian smearing. The meta-GGA r²SCAN and the screened hybrid HSE06 each relaxed all the atoms, at a fixed lattice. The learned potential PET-MAD proposed the forms. Each defect is in its lowest held charge, and a group such as OH is whole unless a note says otherwise. A layer's band edges are calculated apart, in the same functional on a k-mesh, and lined up by the potential at its inner atoms. They are the bulk material's, and lack a thin layer's confinement, though a monolayer's are those of the lone sheet. A crystal's have r²SCAN's shift from spin–orbit coupling, which nothing else has, and a glass's lie in the tails of its bands. Against 10 measured activation energies of H₂'s reaction with dangling bonds and of the H's loss, with zero-point terms, HSE06 was 0.35 eV off on average (16% of their size). That missed our marks, but beat predicting no change between like cases. The others' mean misses were: HISS 0.36 eV (17%), r²SCAN 0.39 eV (18%). At the Si and Ge of a channel, its barriers counted from H₂ in the gas were on average 0.33 eV too low (21%), and its energies to free an H atom 0.48 eV too high (18%). Some of the measured barriers count from H₂ dissolved in the oxide, which could move that first error by 0.1 eV (6%) either way. Those are all in Si, SiGe, SiC or SiO₂, and no other material's, passivant's or step's energy was checked. r²SCAN's anharmonic X–H stretches were on average 2.6% from 12 measured ones, some of them on free surfaces. That failed our check, as it did no better between like cases than predicting no change. Against 10 measured levels of dangling bonds at Si and SiC under SiO₂, HSE06 was 0.58 eV off on average (28% of the gap). That failed our check, as it did no better between like cases than predicting no change. On Si its +1/0 levels were on average 0.31 eV too low (28%), and its 0/−1 levels 0.13 eV too high (12%). On SiC those of a C adatom over a second-layer C, which may not be the measured centre, were 2.01 eV too high (62%). On the hollow site, which was tried afterwards, its +1/0 level was 0.43 eV too low (13%), and its 0/−1 level 0.92 eV too high (28%). Against 46 measured levels of main-group defects in bulk crystals, placed in the middle of such stacks' channels, HSE06 gave a value for 43, and was 0.13 eV off on average (7% of the gap). That missed our marks, but beat predicting no change between like cases. Against 24 measured levels of transition metals placed likewise, HSE06 was 0.18 eV off on average (13% of the gap). That passed our check. Against 9 measured levels in insulators, which are less surely assigned, HSE06 gave a value for 7, and was 0.54 eV off on average (8% of the insulator's calculated gap), mostly too low. That missed our marks, but beat predicting no change between like cases. Against 36 measured valence offsets at insulators, HSE06 was 0.73 eV off on average (36% of their size), mostly too low. That missed our marks, but beat predicting no change between like cases. HSE06's isotropic hyperfine couplings were a median of 22% from 9 measured ones. That missed our marks, but beat predicting no change between like cases. For Si₃N₄ on the polar faces of Al₀.₂₅Ga₀.₇₅N, the HSE06 barrier for holes from Al₀.₂₅Ga₀.₇₅N into amorphous Si₃N₄, at its (0001) face, is 0.83 eV (19% of the latter layer's calculated gap) under one laboratory's measurement. For Si₃N₄ on the polar faces of Al₀.₂₅Ga₀.₇₅N, the HSE06 barrier for electrons from Al₀.₂₅Ga₀.₇₅N into amorphous Si₃N₄, at its (0001) face, is 0.70 eV (94%) over one laboratory's measurement. At the nitride's K centre (a dangling bond on Si with three N behind it), HSE06 had the neutral's spin on that Si, as measured, at 6 of 6 sites, and the measured negative U at 2 of 6 sites (with no value at 1). The mean of its two levels was 1.22 eV too low (27% of the gap). This is no independent check. "], "members": [{"member": "at a depth of 0.9 Å (Ga149, which was bonded to four N)", "note": "At mid-gap HSE06 has the charge −1 when bare, and 0 with the passivant. Bare: In HSE06's charge +1 the stack's own anions have bonded to each other (N243–N253), which takes two holes. A level that makes such a bond may be the stack's own, and the search reaches it beside only some defects.", "HSE06": -1.8, "HISS": -1.89, "r²SCAN": -1.57}, {"member": "at a depth of 3.1 Å (Ga120, which was bonded to four N)", "note": "At mid-gap HSE06 has the charge −1 when bare, and 0 with the passivant.", "HSE06": -1.39, "HISS": -1.46, "r²SCAN": -1.17}, {"member": "at a depth of 5.8 Å (Ga89, which was bonded to four N)", "note": "At mid-gap HSE06 has the charge −1 when bare, and 0 with the passivant.", "HSE06": -0.06, "HISS": -0.09, "r²SCAN": 0.16}], "agreement": {"margin": 0.05, "all methods": {"on_each_member's_sign": {"agree": 2, "disagree": 1}, "on_each_pair's_order": {"agree": 3, "disagree": 0}}, "HISS against HSE06": {"on_each_member's_sign": {"agree": 3, "disagree": 0}, "on_each_pair's_order": {"agree": 3, "disagree": 0}, "mean_difference": -0.0633, "mean_absolute_difference_as_percent_of_the_mean_size": 5.8, "mean_absolute_difference_in_changes_between_members_as_percent_of_their_mean_size": 3.4}, "r²SCAN against HSE06": {"on_each_member's_sign": {"agree": 2, "disagree": 1}, "on_each_pair's_order": {"agree": 3, "disagree": 0}, "mean_difference": 0.223, "mean_absolute_difference_as_percent_of_the_mean_size": 20.6, "mean_absolute_difference_in_changes_between_members_as_percent_of_their_mean_size": 0.6}}}]}